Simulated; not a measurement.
{"formula": "ScAlSe3", "space_group": "Ama2", "property": "one free layer's structure and bands, and the energy to peel it off the crystal", "method": {"name": "r²SCAN+rVV10, with HSE06 for the gap that is marked so", "program": "dft", "known_error": "In our tests its exfoliation energies lay within the wide scatter of measurements for three crystals and 35% under the one measurement for a fourth, the gaps of 11 monolayers were on average a fifth narrower than tunnelling spectra give on a substrate (which itself narrows them), and the ionisation energies of three dichalcogenides were within 0.15 eV of the usual values on a substrate, so that with the narrow gaps their affinities came out 0.4 to 0.6 eV too large, while wide-gap BN's ionisation energy was 1.5 eV too small. Those tests were all without HSE06."}, "notes": ["The layer's values leave out spin–orbit coupling.", "The shortest contact between the crystal's layers is Se–Se.", "The layer was relaxed with about 14 Å of vacuum between its images, keeping its symmetry, and wasn't tested for distortions or unstable vibrations. Its cell is converged to about 0.3% by its stress, with any steps made between relaxations in fixed cells.", "The space group and the ground state are the bulk crystal's, as are the sizes of the errors in the later notes, though their warnings about the method hold for the layer too.", "The remaining notes are on the crystal's structure and ground state.", "The gap in r²SCAN+rVV10 is typically 20 to 30% too narrow, by our tests."], "caution": "Some of these results are doubtful; see the notes after them.", "structure": {"free_layer": {"layer_group_in_its_standard_setting": "pm2_1n", "cell": {"a": 3.853, "b": 6.388, "gamma": 90.0}, "columns": ["element", "x", "y", "height_Å"], "atoms": [["Sc", 0.5, 0.5376, -1.684], ["Sc", 0.0, 0.0376, 1.684], ["Al", 0.0, 0.9626, -2.705], ["Al", 0.5, 0.4626, 2.705], ["Se", 0.5, 0.8125, -3.788], ["Se", 0.0, 0.3285, -2.895], ["Se", 0.0, 0.788, -0.557], ["Se", 0.5, 0.288, 0.557], ["Se", 0.5, 0.8285, 2.895], ["Se", 0.0, 0.3125, 3.788]], "relaxed_in": "r²SCAN+rVV10"}, "bulk_crystal": {"cell": {"a": 3.863, "b": 21.444, "c": 6.375}, "sites": [["Sc", "4b", 0.25, 0.1714, 0], ["Al", "4b", 0.25, 0.3751, 0.0724], ["Se", "4b", 0.25, 0.0747, 0.7225], ["Se", "4b", 0.25, 0.2754, 0.2504], ["Se", "4b", 0.25, 0.3865, 0.7064]], "relaxed_in": "r²SCAN+rVV10", "starting_structure": "a calculated one from the Alexandria database"}}, "values": {"exfoliation_energy_meV_per_Å2": 10.3, "exfoliation_energy_meV_per_atom": 25, "exfoliation_energy_from_a_better_stacking_meV_per_Å2": 15.5, "layer_band_gap_eV": 1.85, "layer_gap_is_direct": true, "layer_valence_top_at": "Γ", "layer_conduction_bottom_at": "Γ", "layer_band_gap_hse06_eV": 2.42, "layer_ionisation_energy_eV": 6.38, "layer_electron_affinity_eV": 4.52, "layer_magnetic_order": "none", "layer_thickness_between_outermost_nuclei_Å": 7.58, "layer_strain_when_freed_percent": {"least": -0.2, "greatest": 0.2}, "layer_spacing_in_the_crystal_Å": 10.72, "shortest_contact_between_layers_Å": 3.74}, "ground_state": {"method": "r²SCAN+rVV10", "program": "dft", "energy_above_hull_meV_per_atom": 25, "magnetic_order": "none"}, "notes_on_the_results": {"notes": ["By an estimate from runs of rigid layers, the crystal would gain 5.2 meV/Å² by sliding its layers to another stacking.", "Where the edges lie is less sure than the gap, since other valleys may come close.", "In HSE06, by the DFT code, at the same positions and without spin–orbit coupling, the layer's gap is 2.42 eV, direct or nearly so. The crystal's gap in HSE06 is 2.39 eV.", "The remaining notes are on the crystal's structure and ground state.", "The crystal lies 25 meV per atom above another structure of this formula, one built by analogy with a form of ScGaSe₃, in space group Pnma."]}, "run_times": {"this_property": ["r²SCAN+rVV10 single point, 27 runs (10 atoms): from 15 s to 26 s (both of those: 72 k-points) on 4 vCPUs (AMD EPYC), summing to 9.5 min.", "r²SCAN+rVV10 relaxation in a fixed cell, 4 runs (10 atoms, 24 k-points, cell with vacuum): from 26 s to 40 s (both of those: 5 steps) on 4 vCPUs (AMD EPYC), summing to 2.2 min.", "r²SCAN+rVV10 single point with band energies (10 atoms, 24 k-points, bands at 53 k-points, cell with vacuum): 16 s on 16 vCPUs (AMD EPYC).", "r²SCAN+rVV10 single point with band energies (10 atoms, 24 k-points, bands at 8 k-points, cell with vacuum): 25 s on 4 vCPUs (AMD EPYC).", "HSE06 single point with band energies, 2 runs (10 atoms): 27 s (18 k-points, bands at 2 k-points) and 34 s (36 k-points, bands at 1 k-point) on 16 vCPUs (AMD EPYC).", "Together these used 69 vCPU-minutes."]}}